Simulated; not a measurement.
{"formula": "K4Mg3MnF12", "space_group": "Im-3m", "property": "effective masses", "method": {"name": "r²SCAN+U without spin–orbit coupling or phonons, as the bare bands' conductivity masses, averaged over each edge's carriers at 300 K", "program": "The DFT code and BoltzTraP2 26.3.1"}, "notes": ["The distance to the next band is the least at one k-point, among the states within 0.1 eV of the edge.", "A density-of-states mass is that of one band with both spins which would hold as many carriers.", "The moments are held in their order, which a real crystal may have lost at 300 K. Another order, even of nearly the same energy, can halve or double a heavy mass.", "The calculated cell is nearly 4 copies of a smaller one. That folds the bands, so the next band can be the same one, brought from another wavevector.", "These masses can depend strongly on the U, and with the same U two codes differed by a quarter in one of our tests. Real carriers in such a crystal may hop as small polarons, which are left out.", "The remaining notes are on the crystal's structure and ground state.", "In our tests on five chlorides and bromides, the gap in r²SCAN with a U was up to 1.5 eV too narrow. We have tested no fluoride, whose gap may be several eV too narrow.", "r²SCAN+U can choose the wrong magnetic order, or give one to a crystal that really has none."], "caution": "Some of these results are doubtful; see the notes after them.", "values": {"electron_mass_mₑ": 0.54, "electron_density_of_states_mass_mₑ": 0.34, "effective_density_of_conduction_states_at_300_K_per_cm3": 4.9e+18, "distance_to_the_next_conduction_band_of_its_spin_eV": 2.94, "distance_to_the_conduction_bottom_of_the_other_spin_eV": 0.27, "hole_mass_mₑ": 48, "hole_density_of_states_mass_mₑ": 25, "effective_density_of_valence_states_at_300_K_per_cm3": 3.1e+21, "distance_to_the_next_valence_band_of_its_spin_eV": 0.0, "distance_to_the_valence_top_of_the_other_spin_eV": 2.81}, "structure": {"cell": {"a": 8.07}, "sites": [["K", "8c", 0.25, 0.25, 0.25], ["Mg", "6b", 0, 0.5, 0.5], ["Mn", "2a", 0, 0, 0], ["F", "12d", 0.25, 0, 0.5], ["F", "12e", 0.2585, 0, 0]], "relaxed_in": "r²SCAN+U (U = 1.7 eV on Mn)", "starting_structure": "a calculated one from the Alexandria database"}, "ground_state": {"method": "r²SCAN+U", "program": "dft", "energy_above_hull_meV_per_atom": 3, "magnetic_order": "ferromagnetic", "kind_of_order_is_decided_in_this_method": false}, "notes_on_the_results": {"notes": ["The remaining notes are on the crystal's structure and ground state.", "The magnetic order is undecided, since the lowest states are too close to rank with confidence.", "The gap depends on the order: in r²SCAN+U and on the same k-points, another state, with opposed spins and no net moment, has a gap that is 0.13 eV wider."], "on_the_method": {"known_error": "We have no test on magnets or on bands as narrow as its holes', whose masses depend strongly on the functional and the U, and whose real carriers often hop as small polarons."}}, "run_times": {"this_property": ["r²SCAN+U single point with band energies, 5 runs (20 atoms, 6×6×6 k-mesh, spin-polarised): from 13 s (bands at 16 k-points) to 42 s (bands at 320 k-points) on 16 vCPUs, summing to 2.4 min.", "r²SCAN+U single point with band energies (20 atoms, 6×6×6 k-mesh, bands at 1 k-point, spin-polarised): 12 s on 4 vCPUs (AMD EPYC).", "BoltzTraP2, band interpolation and Boltzmann transport (20 atoms, 4 bands, 63 irreducible k-points): 4 s on 4 vCPUs (AMD EPYC).", "Together these used 40 vCPU-minutes."]}}